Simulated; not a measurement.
{"formula": "KS3", "space_group": "P2_1/c", "property": "relaxed structure and formation energy", "method": {"name": "r²SCAN+rVV10", "program": "dft", "known_error": "On compounds with a large volume per atom in our tests, it missed measured formation enthalpies by 0.06 eV per atom and volumes by 1.7% on average. Its competing phases and elements may have used one too. Put on one zero, their energies agreed within 0.13 meV per atom in nine of ten, but about one magnetic run in fifty ended in another state."}, "notes": ["A learned potential took the relaxation's first steps, and DFT finished it. No distortion of lower symmetry was looked for, except any that an order of spins or orbitals brings, so the crystal may be unstable against one.", "The hull is built from a list of measured and predicted phases of these elements, in the same method. Most of those were relaxed by a learned potential and then loosely by DFT, which in a few left the potential's cell as it was.", "A label such as K1 counts that element's sites, in the structure's order.", "The formation energy is relative to bcc K and orthorhombic S₈.", "The gap in r²SCAN+rVV10 is typically 20 to 30% too narrow, by our tests."], "structure": {"cell": {"a": 6.413, "b": 11.754, "c": 11.773, "beta": 106.44}, "sites": [["K", "4e", 0.2016, 0.1132, 0.4147], ["K", "4e", 0.2842, 0.6396, 0.4757], ["S", "4e", 0.0246, 0.0838, 0.838], ["S", "4e", 0.1121, 0.1816, 0.7168], ["S", "4e", 0.206, 0.1248, 0.0062], ["S", "4e", 0.2804, 0.6116, 0.0627], ["S", "4e", 0.431, 0.549, 0.2274], ["S", "4e", 0.4422, 0.1231, 0.7238]], "relaxed_in": "r²SCAN+rVV10", "before_relaxation": {"source": "a calculated one from the Materials Project", "space_group": "P2_1/c", "cell": {"a": 6.498, "b": 11.95, "c": 12.129, "beta": 106.48}, "sites": [["K", "4e", 0.2026, 0.1149, 0.4172], ["K", "4e", 0.2826, 0.6382, 0.4805], ["S", "4e", 0.0326, 0.0826, 0.8428], ["S", "4e", 0.1206, 0.1741, 0.723], ["S", "4e", 0.209, 0.1258, 0.0053], ["S", "4e", 0.2806, 0.6109, 0.0612], ["S", "4e", 0.4259, 0.5551, 0.2236], ["S", "4e", 0.4398, 0.1139, 0.7269]]}}, "values": {"formation_energy_eV_per_atom": -0.632, "energy_above_hull_meV_per_atom": 1, "cohesive_energy_eV_per_atom": 3.17, "band_gap_eV": 1.85, "gap_is_direct": false, "least_direct_gap_eV": 2.01, "density_g_per_cm3": 2.11, "volume_Å3_per_atom": 26.6, "magnetic_order": "none", "dimensions_of_bonding": 3, "is_polar": false, "nearest_neighbours_Å": {"S–S": 2.03, "K–S": 3.1}, "neighbours": {"K1": "10 S at 3.13 to 3.84 Å [3 more S at 4.00 to 4.09 Å]", "K2": "9 S at 3.10 to 3.57 Å [1 more S at 4.11 Å]", "S1": "2 S at 2.03 and 2.05 Å (111° apart) and 4 K at 3.28 to 3.77 Å", "S2, S5 and S6": "2 S at 2.03 to 2.20 Å (105 to 110° apart) and 2 K at 3.29 to 3.57 Å", "S3 and S4": "1 S at 2.04 to 2.05 Å and 4 K at 3.10 to 3.26 Å"}, "lowest_mixture_of_other_formulas": [{"formula": "K2S5", "space_group": "P2_12_12_1", "share_of_atoms": 0.875, "formation_energy_eV_per_atom": -0.723, "structure_is_from": "the Materials Project"}, {"formula": "S", "share_of_atoms": 0.125}], "energy_above_that_mixture_meV_per_atom": 1}, "measured": ["Measured on K2S6 (phase not stated): density 2.287 g/cm³ (X-ray density).", "Measured on K2S6 (phase not stated): density 2.21 g/cm³."], "notes_on_the_results": {"notes": ["Its formula gives only the ratio of its atoms. Judged by their distances, some form S6 groups.", "Another structure of this formula, one from our own calculations in space group Amm2, lies 2 meV per atom below the crystal, which counts as a tie, and has nearly the same volume.", "The relaxed crystal is itself among the listed phases, one from the Materials Project, and the Materials Project or the COD lists a sample in its space group.", "No moments survive from a start with parallel spins.", "The band gap is indirect, from Γ to a point near k = (0.33, 0, −0.36). The least direct gap lies at a point near k = (0.2, 0, −0.11). Here k is in the reciprocal axes of the conventional cell."]}, "run_times": {"relaxation_and_ground_state": ["The learned potential PET-MAD, first guess at the structure, which DFT may not use (32 atoms): 19 s on 4 vCPUs (Intel Xeon).", "r²SCAN+rVV10 single point, 2 runs (32 atoms): 14 s (12 k-points, spin-polarised) and 17 s (48 k-points) on 16 vCPUs (AMD EPYC).", "r²SCAN+rVV10 relaxation (32 atoms, 12 k-points, 11 steps): 30 s on 16 vCPUs (AMD EPYC).", "r²SCAN+rVV10 single point with band energies, 3 runs (32 atoms, 12 k-points): from 15 s (bands at 25 k-points) to 25 s (bands at 39 k-points) on 16 vCPUs (AMD EPYC), summing to 62 s.", "Together these used 34 vCPU-minutes."]}}